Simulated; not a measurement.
{"formula": "ScTi9N9", "space_group": "P-1", "property": "surface energy and work function", "of": {"face": "(0 0 1)", "termination": "half a plane of N, with 2 Ti at 0.67 Å beneath it as cut"}, "method": {"name": "r²SCAN on a slab", "program": "dft", "known_error": "In our r²SCAN tests, work functions were 0.2 eV too low on average and up to 0.7 (37 faces of 16 crystals), and five elements' mean surface energies within 21% of measurement; compounds' are untested."}, "notes": ["The surface stress is rough: in our test on one face of a metal, it went from 0.8 to 1.9 N/m with the mesh and the thickness.", "The cut leaves half of one plane on each side, and a face that ends in a whole plane can have very different values.", "The cut breaks 46.8 Ti–Ti (2.95 to 3.12 Å) and 23.4 Ti–N (2.09 to 2.15 Å) bonds per nm², for the two new faces together.", "The slab is bare and stoichiometric. A learned potential (PET-OMat) chose its cut and starting positions, from which r²SCAN relaxed it. A reconstruction may have been missed, and no other thickness was tried."], "structure": {"cell": {"a": 5.2, "b": 6.016, "c": 6.737, "alpha": 77.11, "beta": 75.06, "gamma": 73.17}, "sites": [["Sc", "1a", 0, 0, 0], ["Ti", "1c", 0, 0.5, 0], ["Ti", "2i", 0.1864, 0.297, 0.6015], ["Ti", "2i", 0.1913, 0.8074, 0.6059], ["Ti", "2i", 0.3924, 0.6034, 0.1905], ["Ti", "2i", 0.3968, 0.1009, 0.2067], ["N", "1f", 0.5, 0, 0.5], ["N", "2i", 0.098, 0.4005, 0.3006], ["N", "2i", 0.1016, 0.8974, 0.3066], ["N", "2i", 0.3065, 0.2051, 0.8962], ["N", "2i", 0.3067, 0.6933, 0.8984]], "relaxed_in": "r²SCAN", "starting_structure": "a calculated one from the Materials Project", "slab": {"atoms": 76, "thickness_A": 12.9, "surface_cell": {"a": 5.2, "b": 11.64, "gamma": 98.5}}}, "values": {"surface_energy_J_per_m2": 2.44, "work_function_eV": 3.57, "tensile_surface_stress_averaged_over_directions_N_per_m": 0.8, "outer_atoms_move_out_from_slab_middle_A": {"N": -0.15}}, "ground_state": {"method": "r²SCAN", "program": "dft", "energy_above_hull_meV_per_atom": 18, "magnetic_order": "none"}, "notes_on_the_results": {"notes": ["Another cut of this face gives 2.47 J/m², as the mean of its two sides."]}, "run_times": {"this_property": ["The learned potential PET-OMat, first guess at the structure, which DFT may not use (19 atoms): 9 s on 4 vCPUs (Intel Xeon).", "The learned potential PET-OMat, screening and relaxations of candidate slabs, 4 runs: from 49 s (at most 200 atoms, 2 faces) to 2.7 min (at most 112 atoms, 19 faces) on 16 vCPUs, summing to 6.7 min.", "r²SCAN relaxation in a fixed cell (95 atoms, 16 k-points, cell with vacuum, 6 steps): 2.0 min on 16 vCPUs (AMD EPYC).", "r²SCAN single point, 2 runs: 4 s (19 atoms, 1,116 k-points) and 5 s (95 atoms, 36 k-points, cell with vacuum) on one H100 GPU.", "r²SCAN relaxation in a fixed cell, 4 runs (cell with vacuum): from 54 s (38 atoms, 42 k-points, 5 steps) to 2.4 min (76 atoms, 28 k-points, 6 steps) on 16 vCPUs, summing to 6.4 min.", "r²SCAN single point, 8 runs: from 52 s (19 atoms, 1,089 k-points) to 2.1 min (38 atoms, 660 k-points) on 16 vCPUs (AMD EPYC), summing to 12 min.", "Together these used 7.4 vCPU-hours and 10 s of an H100.", "These runs were for 5 cuts of its faces together."]}}